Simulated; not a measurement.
{"formula": "Ta4W3Pd", "space_group": "Pmmm", "property": "orbital make-up of the electronic states", "method": {"name": "r²SCAN, with Löwdin's projections of the states", "program": "our DFT code", "known_error": "In our tests on 61 crystals, our DFT code and VASP agreed within 0.05 eV on a centre and 1 point on a share nine times in ten, but another choice of orbitals often changes a share by 10 to 60% of itself, and typically moves a centre by 0.1 eV, or by 0.3 for an early metal's d and 0.7 for a metal's p."}, "notes": ["Our DFT code projects the states on free atoms' orbitals, made orthogonal by Löwdin's method, and our own script averages over energy, so counts and shares are approximate.", "A shell's centre is the mean energy of the middle 80% of its filled states, over all its element's atoms, and its marks are the means around their 10% and 90% points. Its count includes its share of the bonds, so a formally empty shell has one too.", "Energies are from the Fermi level, and states are counted down to −12 eV, or −17 for Ta 5d and W 5d. A shell may have gaps between its marks, so its centre is a mean and needn't be a level. Weight in a distant band can pull a mark far out, and the centre too.", "Densities of states are of both spins, and are converged to about 5%, except beside narrow peaks and in dips. Those at the Fermi level are averaged over about 0.1 eV, so beside a steep edge they take in its tail.", "The rest of the states lies in shells that aren't named, such as most elements' outer s, or in no orbital, as between the atoms. Most metals' empty p shells aren't projected on, so their neighbours' counts and shares take in part of that weight.", "These states are calculated without spin–orbit coupling, which would split Ta 5d and W 5d."], "structure": {"cell": {"a": 3.247, "b": 4.567, "c": 9.028}, "sites": [["Ta", "1a", 0, 0, 0], ["Ta", "1c", 0, 0, 0.5], ["Ta", "2r", 0, 0.5, 0.2461], ["W", "1f", 0.5, 0.5, 0], ["W", "2s", 0.5, 0, 0.2555], ["Pd", "1h", 0.5, 0.5, 0.5]], "relaxed_in": "r²SCAN", "starting_structure": "a calculated one from the Alexandria database"}, "values": {"filled_shells": {"Ta 5d": {"electrons_per_atom": 3.9, "centre_eV": -2.5, "lower_mark_eV": -4.9, "upper_mark_eV": -0.7}, "W 5d": {"electrons_per_atom": 5.1, "centre_eV": -2.25, "lower_mark_eV": -4.5, "upper_mark_eV": -0.7}, "Pd 4d": {"electrons_per_atom": 9.1, "centre_eV": -4.3, "lower_mark_eV": -5.4, "upper_mark_eV": -2.3}}, "states_at_the_fermi_level_per_eV_per_atom": 0.76, "mean_states_per_eV_per_atom_in_ranges_from_the_fermi_level": {"−1.5 to 0 eV": 0.98, "−0.3 to 0 eV": 0.66, "0 to 0.3 eV": 0.76, "0 to 1.5 eV": 0.53}, "shares_at_the_fermi_level_percent": {"Ta 5d": 47, "W 5d": 29, "Pd 4d": 9, "the rest": 15}, "states_at_the_fermi_level_per_eV_per_atom_of_its_element": {"Ta 5d": 0.71, "W 5d": 0.58, "Pd 4d": 0.57}}, "ground_state": {"method": "r²SCAN", "program": "our DFT code", "energy_above_hull_meV_per_atom": 63, "magnetic_order": "none"}, "notes_on_the_results": {"notes": ["Within 1.5 eV of the Fermi level the density of states, per eV and atom and averaged over about 0.1 eV, is highest (1.51) at −1.10 eV. It stays above half of that from −2.93 to −0.53 eV, which reaches beyond those 1.5 eV. Within 1.5 eV of the Fermi level it is lowest (0.35) at +0.90 eV."]}, "run_times": {"this_property": ["Our DFT code, r²SCAN single point with density of states (8 atoms, 352 k-points, 2,400-point k-mesh for the density of states): 31 s on 16 vCPUs (Intel Xeon)."]}}